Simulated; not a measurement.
{"material": "monolayer MoSe₂ on Ir(111)", "family": "contacts to monolayer semiconductors", "design": {"channel": "MoSe2", "contact": "Ir", "face": null}, "system": "monolayer MoSe₂ on Ir(111)", "channel": "MoSe₂", "contact": "Ir", "contact_structure": "fcc", "contact_face": "(111)", "method": "One unstrained sheet on a slab of the contact, relaxed in r²SCAN+rVV10 by our DFT code, with 0.1 eV of Gaussian smearing, from a structure that the learned potential PET-MAD had chosen and relaxed. The free sheet's HSE06 band edges, with spin–orbit shifts from r²SCAN in VASP, are placed by the electrostatic potential at the sheet's innermost atoms. The values are the cells' weighted mean.", "check_against_measurements": {"summary": "Against published spectra of 18 monolayers on clean conductors (such as those of Bruix et al.), hole barriers were 0.20 eV off (root mean square, and 0.64 at worst), and the change from one channel to another 0.13 eV off, while three monolayer transistors' electron barriers (Xing et al. and Liu et al.) were 0.16 to 0.63 eV under the calculated ones. The change from one contact to another is much less sure: in those spectra it was 0.23 eV off, no better than predicting no change (0.20), and in devices, mostly of thicker flakes that were calculated as one sheet, it was 0.34 eV off against 0.42, a gain that rests on one laboratory's series, with only 5 of 14 large calculated changes measured at half their size or more. One more measured contact gave no result, as its relaxation didn't settle. A later comparison, with one spectrum each of MoSSe, WSSe, PtTe₂, phosphorene, arsenene and PbI₂ (such as that of Sakano et al.), was worse: their hole barriers were 0.38 eV off (0.73 for phosphorene), and a change of channel 0.41 eV, against 0.73 for predicting none. Beyond those, only the dichalcogenides of Mo and W, PtSe₂, InSe and GaSe were compared. The other properties, the metallic compounds and most of the other contacts weren't.", "properties": {"electron barrier": {"bar": "missed, with an error of 0.23 eV in a change of contact in spectra, against 0.20 for predicting no change, though it met the bar in devices and, over all the spectra, for a change of channel", "least_change_taken_as_resolved": "0.45 eV"}, "hole barrier": {"bar": "missed, with an error of 0.23 eV in a change of contact in spectra, against 0.20 for predicting no change, though it met the bar in devices and, over all the spectra, for a change of channel", "least_change_taken_as_resolved": "0.45 eV"}}, "failed": {"a barrier's change between two contacts, against spectra": "an error in a change of 0.23 eV, against a bar of 0.40 and 0.20 for predicting no change, though it beat that against devices"}}, "limits": "This is an ideal, clean and static contact to an undoped sheet, unlike a metal that is evaporated straight onto one. The free sheet's edges are moved rigidly, which leaves out the contact's screening of the gap and the mixing of their states. Barriers read from transistors can be far lower. Only pure Fe, Co and Ni have spin, and no charge density wave is looked for, though a contact's free top layer can relax into one. The sheet can shift one thin slab's work function by up to about 0.3 eV.", "caution": "Some of these results are doubtful; see the notes after them.", "definitions": "The electron barrier is the sheet's conduction edge less the Fermi level, and the hole barrier the Fermi level less its valence edge. The spacing is between the two facing planes of atoms. The work of separation parts the two without letting either relax.", "free_sheet": {"structure": "2H", "lattice_A": [3.304, 3.304], "ionisation_energy_eV": 5.622, "electron_affinity_eV": 3.817}, "values": {"electron_barrier_eV": 0.918, "hole_barrier_eV": 0.887, "work_function_of_slab_underside_eV": 5.604, "vacuum_level_change_on_adding_sheet_eV": -0.927, "rigid_work_of_separation_J_per_m2": 1.224, "spacing_between_outer_planes_A": 2.461}, "cells": [{"contact_thickness": "4 planes", "contact_strains": [0.0141, 0.0141], "area_A2": 85.07, "weight": 0.5, "values": {"electron_barrier_eV": 0.926, "hole_barrier_eV": 0.879, "work_function_of_slab_underside_eV": 5.58, "vacuum_level_change_on_adding_sheet_eV": -0.89, "rigid_work_of_separation_J_per_m2": 1.177, "spacing_between_outer_planes_A": 2.47}, "largest_force_eV_per_A": 0.009, "structure_from_learned_potential": {"cell_A": [[9.911, 0.0, 0.0], [-4.955, 8.583, 0.0], [0.0, 0.0, 26.385]], "symbols": ["Mo", "Se", "Se", "Mo", "Se", "Se", "Mo", "Se", "Se", "Mo", "Se", "Se", "Mo", "Se", "Se", "Mo", "Se", "Se", "Mo", "Se", "Se", "Mo", "Se", "Se", "Mo", "Se", "Se", "Ir", "Ir", "Ir", "Ir", "Ir", "Ir", "Ir", "Ir", "Ir", "Ir", "Ir", "Ir", "Ir", "Ir", "Ir", "Ir", "Ir", "Ir", "Ir", "Ir", "Ir", "Ir", "Ir", "Ir", "Ir", "Ir", "Ir", "Ir", "Ir", "Ir", "Ir", "Ir", "Ir", "Ir", "Ir", "Ir", "Ir", "Ir", "Ir", "Ir", "Ir", "Ir", "Ir", "Ir", "Ir", "Ir", "Ir", "Ir", "Ir", "Ir", "Ir", "Ir"], "positions_A": [[3.693, 8.033, 17.679], [3.688, 9.933, 19.337], [3.643, 9.966, 16.018], [1.998, 10.877, 17.7], [2.011, 12.792, 19.338], [1.941, 12.762, 16.02], [0.336, 13.709, 17.68], [0.376, 15.623, 19.326], [0.376, 15.624, 15.99], [7.009, 7.965, 17.678], [6.966, 9.873, 19.337], [7.028, 9.829, 16.019], [5.337, 10.85, 17.653], [5.331, 12.763, 19.298], [5.332, 12.763, 15.978], [3.671, 13.716, 17.652], [3.702, 15.601, 19.337], [3.752, 15.627, 16.017], [10.319, 8.013, 17.698], [10.286, 9.902, 19.385], [10.288, 9.904, 16.056], [8.632, 10.821, 17.699], [8.603, 12.755, 19.338], [8.6, 12.7, 16.016], [6.987, 13.726, 17.652], [7.016, 15.623, 19.336], [7.025, 15.702, 16.019], [-0.0, -0.003, 13.476], [2.64, 0.709, 13.547], [0.772, 2.668, 13.466], [-1.128, 4.605, 13.466], [-3.057, 6.608, 13.476], [5.335, 1.324, 13.601], [3.443, 3.36, 13.545], [1.497, 5.283, 13.465], [-0.438, 7.251, 13.545], [8.046, 1.944, 13.544], [6.151, 3.966, 13.546], [4.198, 5.95, 13.477], [2.26, 7.88, 13.546], [3.812, 7.483, 11.331], [-3.431, 8.143, 11.331], [-0.381, 1.541, 11.331], [7.624, 3.521, 11.331], [5.718, 5.502, 11.331], [4.193, 0.22, 11.331], [2.287, 2.201, 11.331], [0.381, 4.182, 11.331], [-1.525, 6.162, 11.331], [6.862, 0.88, 11.331], [4.956, 2.861, 11.331], [3.05, 4.842, 11.331], [1.144, 6.822, 11.331], [2.668, 6.382, 9.157], [5.337, 7.043, 9.157], [8.386, 0.44, 9.157], [6.48, 2.421, 9.157], [4.574, 4.402, 9.157], [-1.906, 7.703, 9.157], [1.144, 1.1, 9.157], [-0.762, 3.081, 9.157], [-2.668, 5.062, 9.157], [0.762, 8.363, 9.157], [3.812, 1.761, 9.157], [1.906, 3.741, 9.157], [0.0, 5.722, 9.157], [1.525, 5.282, 7.0], [4.193, 5.942, 7.0], [2.287, 7.923, 7.0], [5.337, 1.32, 7.0], [3.431, 3.301, 7.0], [-3.05, 6.602, 7.0], [-4.956, 8.583, 7.0], [8.005, 1.981, 7.0], [6.099, 3.962, 7.0], [-0.381, 7.263, 7.0], [2.668, 0.66, 7.0], [0.762, 2.641, 7.0], [-1.144, 4.622, 7.0]]}, "structure_after_dft": {"cell_A": [[9.911, 0.0, 0.0], [-4.955, 8.583, 0.0], [0.0, 0.0, 26.385]], "symbols": ["Mo", "Se", "Se", "Mo", "Se", "Se", "Mo", "Se", "Se", "Mo", "Se", "Se", "Mo", "Se", "Se", "Mo", "Se", "Se", "Mo", "Se", "Se", "Mo", "Se", "Se", "Mo", "Se", "Se", "Ir", "Ir", "Ir", "Ir", "Ir", "Ir", "Ir", "Ir", "Ir", "Ir", "Ir", "Ir", "Ir", "Ir", "Ir", "Ir", "Ir", "Ir", "Ir", "Ir", "Ir", "Ir", "Ir", "Ir", "Ir", "Ir", "Ir", "Ir", "Ir", "Ir", "Ir", "Ir", "Ir", "Ir", "Ir", "Ir", "Ir", "Ir", "Ir", "Ir", "Ir", "Ir", "Ir", "Ir", "Ir", "Ir", "Ir", "Ir", "Ir", "Ir", "Ir", "Ir"], "positions_A": [[3.71, 8.038, 17.669], [3.701, 9.943, 19.316], [3.634, 9.979, 15.993], [2.0, 10.88, 17.695], [2.017, 12.804, 19.312], [1.923, 12.757, 15.994], [0.333, 13.724, 17.669], [0.38, 15.628, 19.324], [0.38, 15.628, 15.945], [7.008, 7.956, 17.669], [6.962, 9.874, 19.312], [7.05, 9.817, 15.994], [5.341, 10.862, 17.625], [5.336, 12.767, 19.274], [5.335, 12.767, 15.912], [3.683, 13.715, 17.626], [3.706, 15.594, 19.316], [3.771, 15.634, 15.993], [10.324, 8.015, 17.695], [10.291, 9.906, 19.368], [10.291, 9.906, 16.035], [8.637, 10.822, 17.695], [8.599, 12.764, 19.316], [8.601, 12.688, 15.993], [6.982, 13.724, 17.625], [7.027, 15.622, 19.312], [7.033, 15.727, 15.994], [0.004, -0.02, 13.474], [2.632, 0.708, 13.549], [0.767, 2.665, 13.463], [-1.125, 4.606, 13.463], [-3.068, 6.61, 13.474], [5.336, 1.321, 13.587], [3.446, 3.362, 13.542], [1.501, 5.274, 13.463], [-0.441, 7.246, 13.543], [8.05, 1.938, 13.543], [6.159, 3.97, 13.549], [4.209, 5.955, 13.474], [2.264, 7.867, 13.549], [3.812, 7.483, 11.338], [-3.431, 8.143, 11.338], [-0.381, 1.541, 11.338], [7.624, 3.521, 11.338], [5.718, 5.502, 11.338], [4.193, 0.22, 11.338], [2.287, 2.201, 11.338], [0.381, 4.182, 11.338], [-1.525, 6.162, 11.338], [6.862, 0.88, 11.338], [4.956, 2.861, 11.338], [3.05, 4.842, 11.338], [1.144, 6.822, 11.338], [2.668, 6.382, 9.172], [5.337, 7.043, 9.172], [8.386, 0.44, 9.172], [6.48, 2.421, 9.172], [4.574, 4.402, 9.172], [-1.906, 7.703, 9.172], [1.144, 1.1, 9.172], [-0.762, 3.081, 9.172], [-2.668, 5.062, 9.172], [0.762, 8.363, 9.172], [3.812, 1.761, 9.172], [1.906, 3.741, 9.172], [0.0, 5.722, 9.172], [1.525, 5.282, 7.017], [4.193, 5.942, 7.017], [2.287, 7.923, 7.017], [5.337, 1.32, 7.017], [3.431, 3.301, 7.017], [-3.05, 6.602, 7.017], [-4.956, 8.583, 7.017], [8.005, 1.981, 7.017], [6.099, 3.962, 7.017], [-0.381, 7.263, 7.017], [2.668, 0.66, 7.017], [0.762, 2.641, 7.017], [-1.144, 4.622, 7.017]]}}, {"contact_thickness": "5 planes", "contact_strains": [0.0141, 0.0141], "area_A2": 85.07, "weight": 0.5, "values": {"electron_barrier_eV": 0.909, "hole_barrier_eV": 0.896, "work_function_of_slab_underside_eV": 5.627, "vacuum_level_change_on_adding_sheet_eV": -0.963, "rigid_work_of_separation_J_per_m2": 1.271, "spacing_between_outer_planes_A": 2.452}, "largest_force_eV_per_A": 0.023, "structure_from_learned_potential": {"cell_A": [[9.911, 0.0, 0.0], [-4.955, 8.583, 0.0], [0.0, 0.0, 28.595]], "symbols": ["Mo", "Se", "Se", "Mo", "Se", "Se", "Mo", "Se", "Se", "Mo", "Se", "Se", "Mo", "Se", "Se", "Mo", "Se", "Se", "Mo", "Se", "Se", "Mo", "Se", "Se", "Mo", "Se", "Se", "Ir", "Ir", "Ir", "Ir", "Ir", "Ir", "Ir", "Ir", "Ir", "Ir", "Ir", "Ir", "Ir", "Ir", "Ir", "Ir", "Ir", "Ir", "Ir", "Ir", "Ir", "Ir", "Ir", "Ir", "Ir", "Ir", "Ir", "Ir", "Ir", "Ir", "Ir", "Ir", "Ir", "Ir", "Ir", "Ir", "Ir", "Ir", "Ir", "Ir", "Ir", "Ir", "Ir", "Ir", "Ir", "Ir", "Ir", "Ir", "Ir", "Ir", "Ir", "Ir", "Ir", "Ir", "Ir", "Ir", "Ir", "Ir", "Ir", "Ir", "Ir", "Ir", "Ir", "Ir", "Ir"], "positions_A": [[3.804, 5.569, 19.863], [3.799, 7.482, 21.509], [3.799, 7.482, 18.188], [2.138, 8.435, 19.862], [2.169, 10.32, 21.547], [2.219, 10.345, 18.225], [0.521, 11.268, 19.888], [0.478, 13.175, 21.547], [0.542, 13.132, 18.228], [7.099, 5.541, 19.909], [7.071, 7.475, 21.548], [7.068, 7.42, 18.226], [5.455, 8.445, 19.862], [5.484, 10.342, 21.547], [5.493, 10.421, 18.228], [3.831, 11.313, 19.908], [3.798, 13.204, 21.595], [3.801, 13.206, 18.268], [10.377, 5.596, 19.91], [10.39, 7.512, 21.548], [10.32, 7.481, 18.23], [8.714, 8.429, 19.89], [8.754, 10.344, 21.535], [8.754, 10.345, 18.198], [7.116, 11.335, 19.889], [7.111, 13.235, 21.548], [7.066, 13.269, 18.228], [-0.025, -0.001, 15.68], [2.673, 0.667, 15.691], [0.736, 2.598, 15.759], [-1.144, 4.624, 15.816], [-3.036, 6.66, 15.759], [5.333, 1.324, 15.69], [3.432, 3.298, 15.69], [1.566, 5.244, 15.759], [-0.328, 7.266, 15.761], [7.951, 1.968, 15.757], [6.073, 4.009, 15.76], [4.204, 5.968, 15.681], [2.305, 7.905, 15.681], [3.812, 7.483, 13.563], [-3.431, 8.143, 13.563], [-0.381, 1.541, 13.563], [7.624, 3.521, 13.563], [5.718, 5.502, 13.563], [4.193, 0.22, 13.563], [2.287, 2.201, 13.563], [0.381, 4.182, 13.563], [-1.525, 6.162, 13.563], [6.862, 0.88, 13.563], [4.956, 2.861, 13.563], [3.05, 4.842, 13.563], [1.144, 6.822, 13.563], [2.668, 6.382, 11.353], [5.337, 7.043, 11.353], [8.386, 0.44, 11.353], [6.48, 2.421, 11.353], [4.574, 4.402, 11.353], [-1.906, 7.703, 11.353], [1.144, 1.1, 11.353], [-0.762, 3.081, 11.353], [-2.668, 5.062, 11.353], [0.762, 8.363, 11.353], [3.812, 1.761, 11.353], [1.906, 3.741, 11.353], [0.0, 5.722, 11.353], [1.525, 5.282, 9.145], [4.193, 5.942, 9.145], [2.287, 7.923, 9.145], [5.337, 1.32, 9.145], [3.431, 3.301, 9.145], [-3.05, 6.602, 9.145], [-4.956, 8.583, 9.145], [8.005, 1.981, 9.145], [6.099, 3.962, 9.145], [-0.381, 7.263, 9.145], [2.668, 0.66, 9.145], [0.762, 2.641, 9.145], [-1.144, 4.622, 9.145], [0.381, 4.182, 7.0], [3.05, 4.842, 7.0], [1.144, 6.822, 7.0], [4.193, 0.22, 7.0], [2.287, 2.201, 7.0], [5.718, 5.502, 7.0], [3.812, 7.483, 7.0], [6.862, 0.88, 7.0], [4.956, 2.861, 7.0], [-1.525, 6.162, 7.0], [-3.431, 8.143, 7.0], [-0.381, 1.541, 7.0], [7.624, 3.521, 7.0]]}, "structure_after_dft": {"cell_A": [[9.911, 0.0, 0.0], [-4.955, 8.583, 0.0], [0.0, 0.0, 28.595]], "symbols": ["Mo", "Se", "Se", "Mo", "Se", "Se", "Mo", "Se", "Se", "Mo", "Se", "Se", "Mo", "Se", "Se", "Mo", "Se", "Se", "Mo", "Se", "Se", "Mo", "Se", "Se", "Mo", "Se", "Se", "Ir", "Ir", "Ir", "Ir", "Ir", "Ir", "Ir", "Ir", "Ir", "Ir", "Ir", "Ir", "Ir", "Ir", "Ir", "Ir", "Ir", "Ir", "Ir", "Ir", "Ir", "Ir", "Ir", "Ir", "Ir", "Ir", "Ir", "Ir", "Ir", "Ir", "Ir", "Ir", "Ir", "Ir", "Ir", "Ir", "Ir", "Ir", "Ir", "Ir", "Ir", "Ir", "Ir", "Ir", "Ir", "Ir", "Ir", "Ir", "Ir", "Ir", "Ir", "Ir", "Ir", "Ir", "Ir", "Ir", "Ir", "Ir", "Ir", "Ir", "Ir", "Ir", "Ir", "Ir", "Ir"], "positions_A": [[3.807, 5.587, 19.826], [3.804, 7.487, 21.478], [3.803, 7.487, 18.096], [2.156, 8.434, 19.826], [2.176, 10.315, 21.514], [2.243, 10.352, 18.192], [0.518, 11.258, 19.865], [0.472, 13.176, 21.51], [0.558, 13.119, 18.193], [7.101, 5.54, 19.894], [7.068, 7.482, 21.514], [7.067, 7.404, 18.192], [5.448, 8.439, 19.826], [5.499, 10.339, 21.51], [5.506, 10.442, 18.194], [3.841, 11.314, 19.894], [3.804, 13.208, 21.567], [3.805, 13.208, 18.243], [10.381, 5.605, 19.895], [10.396, 7.528, 21.511], [10.304, 7.482, 18.195], [8.712, 8.447, 19.866], [8.76, 10.348, 21.52], [8.759, 10.349, 18.124], [7.137, 11.34, 19.866], [7.124, 13.246, 21.514], [7.057, 13.286, 18.194], [-0.024, -0.009, 15.677], [2.682, 0.674, 15.691], [0.733, 2.59, 15.76], [-1.144, 4.622, 15.802], [-3.035, 6.664, 15.759], [5.319, 1.326, 15.69], [3.436, 3.282, 15.691], [1.57, 5.238, 15.76], [-0.323, 7.265, 15.761], [7.945, 1.963, 15.759], [6.069, 4.011, 15.76], [4.198, 5.968, 15.677], [2.308, 7.906, 15.678], [3.812, 7.483, 13.559], [-3.431, 8.143, 13.559], [-0.381, 1.541, 13.559], [7.624, 3.521, 13.559], [5.718, 5.502, 13.559], [4.193, 0.22, 13.559], [2.287, 2.201, 13.559], [0.381, 4.182, 13.559], [-1.525, 6.162, 13.559], [6.862, 0.88, 13.559], [4.956, 2.861, 13.559], [3.05, 4.842, 13.559], [1.144, 6.822, 13.559], [2.668, 6.382, 11.368], [5.337, 7.043, 11.368], [8.386, 0.44, 11.368], [6.48, 2.421, 11.368], [4.574, 4.402, 11.368], [-1.906, 7.703, 11.368], [1.144, 1.1, 11.368], [-0.762, 3.081, 11.368], [-2.668, 5.062, 11.368], [0.762, 8.363, 11.368], [3.812, 1.761, 11.368], [1.906, 3.741, 11.368], [0.0, 5.722, 11.368], [1.525, 5.282, 9.173], [4.193, 5.942, 9.173], [2.287, 7.923, 9.173], [5.337, 1.32, 9.173], [3.431, 3.301, 9.173], [-3.05, 6.602, 9.173], [-4.956, 8.583, 9.173], [8.005, 1.981, 9.173], [6.099, 3.962, 9.173], [-0.381, 7.263, 9.173], [2.668, 0.66, 9.173], [0.762, 2.641, 9.173], [-1.144, 4.622, 9.173], [0.381, 4.182, 7.028], [3.05, 4.842, 7.028], [1.144, 6.822, 7.028], [4.193, 0.22, 7.028], [2.287, 2.201, 7.028], [5.718, 5.502, 7.028], [3.812, 7.483, 7.028], [6.862, 0.88, 7.028], [4.956, 2.861, 7.028], [-1.525, 6.162, 7.028], [-3.431, 8.143, 7.028], [-0.381, 1.541, 7.028], [7.624, 3.521, 7.028]]}}], "notes_on_the_results": {"notes": ["the sheet is chemically bound, by over 1 J/m², so mixed states may lie in its gap, and the barriers only say where the free sheet's edges would lie"]}, "run_times": ["starting structure from the learned potential PET-MAD, 2 runs (79 to 92 atoms): 53 to 71 s each on 16 vCPUs (AMD EPYC).", "r²SCAN+rVV10 relaxation in our DFT code, 2 runs (79 to 92 atoms): 450 to 649 s each on 16 vCPUs (AMD EPYC, Intel Xeon).", "r²SCAN+rVV10 single point in our DFT code, 2 runs (79 to 92 atoms): 172 to 178 s each on 60 vCPUs (AMD EPYC).", "r²SCAN+rVV10 single points on the whole and its two parts in our DFT code, 2 runs (79 to 92 atoms): 203 to 231 s each on 16 vCPUs (AMD EPYC)."]}